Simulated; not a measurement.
{"formula": "Si2(CN2)N2", "space_group": "Aea2", "property": "orbital make-up of the electronic states", "method": {"name": "r²SCAN, with Löwdin's projections of the states", "program": "our DFT code", "known_error": "In our tests on 61 crystals, our DFT code and VASP agreed within 0.05 eV on a centre and 1 point on a share nine times in ten, but another choice of orbitals often changes a share by 10 to 60% of itself, and typically moves a centre by 0.1 eV, or by 0.3 for an early metal's d and 0.7 for a metal's p."}, "notes": ["Our DFT code projects the states on free atoms' orbitals, made orthogonal by Löwdin's method, and our own script averages over energy, so counts and shares are approximate.", "A shell's centre is the mean energy of the middle 80% of its filled states, over all its element's atoms, and its marks are the means around their 10% and 90% points. Its count includes its share of the bonds, so a formally empty shell has one too.", "What a shell has below the lowest energy that is counted, as in the 2s bands of N, O and F, is left out, so its count can be short.", "Energies are from the valence-band top, and states are counted down to −12 eV. A shell may have gaps between its marks, so its centre is a mean and needn't be a level. Weight in a distant band can pull a mark far out, and the centre too.", "The shares of the highest filled and the lowest empty state are means over any states that are degenerate with them. Those within 0.3 eV can differ, since a flatter band nearby can outweigh that state.", "The rest of the states lies in shells that aren't named, such as most elements' outer s, or in no orbital, as between the atoms.", "The remaining notes are on the crystal's structure and ground state.", "The gap in r²SCAN is typically 20 to 30% too narrow, by our tests."], "structure": {"cell": {"a": 5.469, "b": 13.925, "c": 4.85}, "sites": [["Si", "8b", 0.0971, 0.2023, 0], ["C", "4a", 0, 0, 0.0488], ["N", "8b", 0.0289, 0.0856, 0.0552], ["N", "8b", 0.1257, 0.2281, 0.6544]], "relaxed_in": "r²SCAN", "starting_structure": "a calculated one from the Materials Project"}, "values": {"filled_shells": {"Si 3p": {"electrons_per_atom": 1.2, "centre_eV": -5.68, "lower_mark_eV": -9.1, "upper_mark_eV": -2.4}, "C 2p": {"electrons_per_atom": 1.9, "centre_eV": -4.68, "lower_mark_eV": -6.6, "upper_mark_eV": -3.7}, "N 2p": {"electrons_per_atom": 4.4, "centre_eV": -3.75, "lower_mark_eV": -8.6, "upper_mark_eV": -0.5}}, "shares_within_0.3_eV_of_the_valence_band_top_percent": {"N 2p": 96, "Si 3p": 1, "the rest": 3}, "shares_within_0.3_eV_of_the_conduction_band_bottom_percent": {"C 2p": 30, "Si 3p": 29, "N 2p": 20, "the rest": 21}, "shares_of_the_highest_filled_state_percent": {"N 2p": 96, "Si 3p": 1, "the rest": 3}, "shares_of_the_lowest_empty_state_percent": {"Si 3p": 29, "C 2p": 29, "N 2p": 19, "the rest": 24}}, "ground_state": {"method": "r²SCAN", "program": "our DFT code", "energy_above_hull_meV_per_atom": 85, "magnetic_order": "none"}, "run_times": {"this_property": ["Our DFT code, r²SCAN single point with density of states (14 atoms, 180 k-points, 1,440-point k-mesh for the density of states): 33 s on 16 vCPUs (Intel Xeon)."]}}